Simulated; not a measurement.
{"formula": "RbYbI3", "space_group": "Pnma", "property": "infrared spectrum", "method": {"name": "r²SCAN+rVV10, from the harmonic vibrations at Γ and the Born charges, with the response to a field in r²SCAN", "program": "dft", "known_error": "In our tests of r²SCAN on 200 measured infrared and Raman lines of 41 crystals, half of the frequencies were within 1.6% and nine in ten within 7%, soft ones worst, but no intensity was compared with a measurement."}, "notes": ["By symmetry, the optical modes are 10Ag + 5B1g + 10B2g + 5B3g, seen in Raman spectra alone; 9B1u + 4B2u + 9B3u, seen in infrared spectra alone; and 5Au, seen in neither.", "Only a few kinds of bond are examined in naming a mode's motion, so it may also stretch others.", "The lines are at their harmonic, transverse frequencies. Stability away from Γ wasn't calculated. Intensities are areas, averaged over directions and for a mole of the formula as it's written. A relative one has the largest as 100, and is null where symmetry forbids the line. Brackets give the direction of the field that is absorbed. Only the main shares of the kinetic energy are given.", "The remaining notes are on the crystal's structure and ground state.", "r²SCAN binds trivalent Yb too weakly, by about 0.6 eV for each Yb atom beyond its usual error, and divalent YbCl₂ by 0.4, in our tests against measurement.", "r²SCAN puts ytterbium's filled 4f states too high, so the real gap may be much wider than r²SCAN's.", "The ground state's band edges weren't searched for again with spin–orbit coupling, so its gap with that may be too wide. The ground state's two gaps alone don't show whether spin–orbit coupling has inverted the bands.", "With spin–orbit coupling a gap in r²SCAN+rVV10 is usually too narrow, unless the bands are inverted, so it needn't be nearer the real one than the gap without."], "caution": "Some of these results are doubtful; see the notes after them.", "values": {"infrared_active_lines": 22, "strongest_line_cm-1": 97, "its_intensity_km_per_mol": 67.3, "total_intensity_km_per_mol": 233, "highest_polar_longitudinal_frequency_cm-1": 131, "lines": [{"frequency_cm-1": 20, "symmetry": "B1u (∥ c)", "relative_intensity": 0, "raman_active": false, "kinetic_energy": "I 62%, Yb 36%"}, {"frequency_cm-1": 21, "symmetry": "Ag", "relative_intensity": null, "raman_active": true, "kinetic_energy": "I 61%, Rb 28%"}, {"frequency_cm-1": 21, "symmetry": "Au", "relative_intensity": null, "raman_active": false, "kinetic_energy": "I 55%, Yb 43%"}, {"frequency_cm-1": 29, "symmetry": "B2g", "relative_intensity": null, "raman_active": true, "kinetic_energy": "I 62%, Yb 33%"}, {"frequency_cm-1": 29, "symmetry": "B3u (∥ a)", "relative_intensity": 3, "raman_active": false, "kinetic_energy": "I 63%, Rb 22%"}, {"frequency_cm-1": 31, "symmetry": "B1g", "relative_intensity": null, "raman_active": true, "kinetic_energy": "I 63%, Rb 35%"}, {"frequency_cm-1": 32, "symmetry": "Ag", "relative_intensity": null, "raman_active": true, "kinetic_energy": "I 50%, Rb 30%, Yb 20%"}, {"frequency_cm-1": 38, "symmetry": "B3u (∥ a)", "relative_intensity": 1, "raman_active": false, "kinetic_energy": "I 58%, Yb 33%"}, {"frequency_cm-1": 38, "symmetry": "B2u (∥ b)", "relative_intensity": 0, "raman_active": false, "kinetic_energy": "I 56%, Rb 25%, Yb 19%"}, {"frequency_cm-1": 38, "symmetry": "B1g", "relative_intensity": null, "raman_active": true, "kinetic_energy": "Yb 52%, I 43%"}, {"frequency_cm-1": 39, "symmetry": "B3g", "relative_intensity": null, "raman_active": true, "kinetic_energy": "Yb 53%, I 44%"}, {"frequency_cm-1": 43, "symmetry": "B1u (∥ c)", "relative_intensity": 0, "raman_active": false, "kinetic_energy": "I 77%"}, {"frequency_cm-1": 45, "symmetry": "B3u (∥ a)", "relative_intensity": 0, "raman_active": false, "kinetic_energy": "I 57%, Rb 35%"}, {"frequency_cm-1": 47, "symmetry": "Ag", "relative_intensity": null, "raman_active": true, "kinetic_energy": "I 57%, Yb 41%"}, {"frequency_cm-1": 50, "symmetry": "B2g", "relative_intensity": null, "raman_active": true, "kinetic_energy": "Yb 42%, I 41%, Rb 17%"}, {"frequency_cm-1": 51, "symmetry": "Au", "relative_intensity": null, "raman_active": false, "kinetic_energy": "I 99%"}, {"frequency_cm-1": 51, "symmetry": "B3g", "relative_intensity": null, "raman_active": true, "kinetic_energy": "I 99%"}, {"frequency_cm-1": 51, "symmetry": "B2g", "relative_intensity": null, "raman_active": true, "kinetic_energy": "I 68%, Rb 30%"}, {"frequency_cm-1": 57, "symmetry": "B2g", "relative_intensity": null, "raman_active": true, "kinetic_energy": "I 82%"}, {"frequency_cm-1": 58, "symmetry": "Au", "relative_intensity": null, "raman_active": false, "kinetic_energy": "Rb 93%"}, {"frequency_cm-1": 58, "symmetry": "B3g", "relative_intensity": null, "raman_active": true, "kinetic_energy": "Rb 94%"}, {"frequency_cm-1": 58, "symmetry": "Ag", "relative_intensity": null, "raman_active": true, "kinetic_energy": "I 75%, Yb 23%"}, {"frequency_cm-1": 60, "symmetry": "B1u (∥ c)", "relative_intensity": 7, "raman_active": false, "kinetic_energy": "I 70%, Rb 23%"}, {"frequency_cm-1": 68, "symmetry": "B1u (∥ c)", "relative_intensity": 0, "raman_active": false, "kinetic_energy": "Rb 77%, I 22%"}, {"frequency_cm-1": 68, "symmetry": "Ag", "relative_intensity": null, "raman_active": true, "kinetic_energy": "Rb 81%, I 17%"}, {"frequency_cm-1": 68, "symmetry": "B2u (∥ b)", "relative_intensity": 26, "raman_active": false, "kinetic_energy": "Rb 51%, I 49%"}, {"frequency_cm-1": 69, "symmetry": "B2g", "relative_intensity": null, "raman_active": true, "kinetic_energy": "Rb 75%, I 17%"}, {"frequency_cm-1": 70, "symmetry": "B1g", "relative_intensity": null, "raman_active": true, "kinetic_energy": "Rb 56%, I 41%"}, {"frequency_cm-1": 70, "symmetry": "B1u (∥ c)", "relative_intensity": 35, "raman_active": false, "kinetic_energy": "Rb 67%, I 32%"}, {"frequency_cm-1": 71, "symmetry": "B3u (∥ a)", "relative_intensity": 1, "raman_active": false, "kinetic_energy": "Rb 62%, I 34%"}, {"frequency_cm-1": 74, "symmetry": "B3u (∥ a)", "relative_intensity": 45, "raman_active": false, "kinetic_energy": "Rb 50%, I 49%"}, {"frequency_cm-1": 75, "symmetry": "B2g", "relative_intensity": null, "raman_active": true, "kinetic_energy": "I 50%, Rb 48%"}, {"frequency_cm-1": 75, "symmetry": "Ag", "relative_intensity": null, "raman_active": true, "kinetic_energy": "I 50%, Rb 50%"}, {"frequency_cm-1": 79, "symmetry": "Au", "relative_intensity": null, "raman_active": false, "kinetic_energy": "I 95%", "motion": "stretches Yb–I"}, {"frequency_cm-1": 80, "symmetry": "B1g", "relative_intensity": null, "raman_active": true, "kinetic_energy": "I 95%", "motion": "stretches Yb–I"}, {"frequency_cm-1": 80, "symmetry": "B3g", "relative_intensity": null, "raman_active": true, "kinetic_energy": "I 96%", "motion": "stretches Yb–I"}, {"frequency_cm-1": 80, "symmetry": "B2u (∥ b)", "relative_intensity": 3, "raman_active": false, "kinetic_energy": "I 89%", "motion": "stretches Yb–I"}, {"frequency_cm-1": 85, "symmetry": "B3u (∥ a)", "relative_intensity": 0, "raman_active": false, "kinetic_energy": "I 94%", "motion": "stretches Yb–I"}, {"frequency_cm-1": 87, "symmetry": "Ag", "relative_intensity": null, "raman_active": true, "kinetic_energy": "I 91%", "motion": "stretches Yb–I"}, {"frequency_cm-1": 89, "symmetry": "B2g", "relative_intensity": null, "raman_active": true, "kinetic_energy": "I 94%", "motion": "stretches Yb–I"}, {"frequency_cm-1": 90, "symmetry": "B1u (∥ c)", "relative_intensity": 0, "raman_active": false, "kinetic_energy": "I 95%", "motion": "stretches Yb–I"}, {"frequency_cm-1": 97, "symmetry": "Au", "relative_intensity": null, "raman_active": false, "kinetic_energy": "Yb 53%, I 46%", "motion": "stretches Yb–I"}, {"frequency_cm-1": 97, "symmetry": "B2u (∥ b)", "relative_intensity": 100, "raman_active": false, "kinetic_energy": "Yb 53%, I 46%", "motion": "stretches Yb–I"}, {"frequency_cm-1": 98, "symmetry": "B1u (∥ c)", "relative_intensity": 2, "raman_active": false, "kinetic_energy": "I 93%", "motion": "stretches Yb–I"}, {"frequency_cm-1": 98, "symmetry": "B3u (∥ a)", "relative_intensity": 0, "raman_active": false, "kinetic_energy": "I 96%", "motion": "stretches Yb–I"}, {"frequency_cm-1": 100, "symmetry": "Ag", "relative_intensity": null, "raman_active": true, "kinetic_energy": "I 98%", "motion": "stretches Yb–I"}, {"frequency_cm-1": 100, "symmetry": "B2g", "relative_intensity": null, "raman_active": true, "kinetic_energy": "I 82%, Rb 17%"}, {"frequency_cm-1": 103, "symmetry": "B3g", "relative_intensity": null, "raman_active": true, "kinetic_energy": "I 57%, Yb 42%", "motion": "stretches Yb–I"}, {"frequency_cm-1": 103, "symmetry": "B1g", "relative_intensity": null, "raman_active": true, "kinetic_energy": "I 57%, Yb 42%", "motion": "stretches Yb–I"}, {"frequency_cm-1": 105, "symmetry": "B3u (∥ a)", "relative_intensity": 55, "raman_active": false, "kinetic_energy": "Yb 56%, I 44%", "motion": "stretches Yb–I"}, {"frequency_cm-1": 111, "symmetry": "B1u (∥ c)", "relative_intensity": 1, "raman_active": false, "kinetic_energy": "Yb 52%, I 47%", "motion": "stretches Yb–I"}, {"frequency_cm-1": 114, "symmetry": "B2g", "relative_intensity": null, "raman_active": true, "kinetic_energy": "I 51%, Yb 48%", "motion": "stretches Yb–I"}, {"frequency_cm-1": 114, "symmetry": "Ag", "relative_intensity": null, "raman_active": true, "kinetic_energy": "I 50%, Yb 49%", "motion": "stretches Yb–I"}, {"frequency_cm-1": 116, "symmetry": "B1u (∥ c)", "relative_intensity": 66, "raman_active": false, "kinetic_energy": "Yb 58%, I 42%", "motion": "stretches Yb–I"}, {"frequency_cm-1": 118, "symmetry": "Ag", "relative_intensity": null, "raman_active": true, "kinetic_energy": "I 51%, Yb 48%", "motion": "stretches Yb–I"}, {"frequency_cm-1": 126, "symmetry": "B2g", "relative_intensity": null, "raman_active": true, "kinetic_energy": "I 53%, Yb 46%", "motion": "stretches Yb–I"}, {"frequency_cm-1": 129, "symmetry": "B3u (∥ a)", "relative_intensity": 0, "raman_active": false, "kinetic_energy": "Yb 55%, I 44%", "motion": "stretches Yb–I"}]}, "structure": {"cell": {"a": 10.351, "b": 4.579, "c": 16.996}, "sites": [["Rb", "4c", 0.0688, 0.25, 0.1756], ["Yb", "4c", 0.3359, 0.25, 0.9441], ["I", "4c", 0.2075, 0.25, 0.7837], ["I", "4c", 0.3369, 0.25, 0.5095], ["I", "4c", 0.4748, 0.25, 0.1078]], "relaxed_in": "r²SCAN+rVV10", "starting_structure": "a calculated one from the Materials Project"}, "ground_state": {"method": "r²SCAN+rVV10", "program": "dft", "energy_above_hull_meV_per_atom": 0, "magnetic_order": "none"}, "notes_on_the_results": {"notes": ["The Born charges, as means over directions and each element's atoms, are 1.30 for Rb, 2.15 for Yb and −1.15 for I. A line's dipole needn't follow from the mean Born charges, since their principal values run from 1.72 to 2.55 for Yb and from −1.51 to −0.77 for I.", "Spin–orbit coupling more than halves the gap in r²SCAN+rVV10, so these values, which leave it out, may be far off."]}, "run_times": {"this_property": ["r²SCAN+rVV10 finite-difference Γ-point phonons with their ground state (20 atoms, 36 k-points): 60 min on 16 vCPUs (Intel Xeon).", "r²SCAN DFPT permittivity and Born charges with their ground state (20 atoms, 36 k-points, 192-point k-mesh for the field's response in a reduced basis): 25 min on 16 vCPUs (Intel Xeon).", "Together these used 23 vCPU-hours."]}}